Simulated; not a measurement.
{"formula": "Fe5Co3", "space_group": "Im-3m", "property": "plasma frequency and Fermi velocity", "method": {"name": "r²SCAN", "program": "The DFT code and BoltzTraP2 26.3.1", "known_error": "In our tests on 28 metals, its plasma frequencies missed the measured ones by 13% in the median and were mostly too high, most of all in the magnets Fe and FeSn, at 1.7 and 2.6 times the measured."}, "notes": ["BoltzTraP2 interpolated the bands from 220 irreducible k-points. The sums over the Fermi surface are at 300 K, without spin–orbit coupling. The plasma frequency is Drude's, unscreened. All electrons are taken to have one mean free path λ, which isn't calculated. Correlations that make electrons heavier are left out.", "These are the figures of the magnetic order that is given, and can change much with that order.", "The remaining notes are on the crystal's structure and ground state.", "r²SCAN can give a metal moments that are too large, or that the real one lacks, and can choose the wrong order."], "structure": {"cell": {"a": 5.672}, "sites": [["Fe", "2a", 0, 0, 0], ["Fe", "8c", 0.25, 0.25, 0.25], ["Co", "6b", 0, 0.5, 0.5]], "relaxed_in": "r²SCAN", "starting_structure": "a calculated one from the Materials Project"}, "values": {"plasma_frequency_eV": 6.13, "rms_fermi_velocity_1e5_m_per_s": 8.61, "resistivity_times_mean_free_path_1e-16_ohm_m2": 13.6, "spin_polarisation_of_current_percent": 95}, "ground_state": {"method": "r²SCAN", "program": "dft", "energy_above_hull_meV_per_atom": 0, "magnetic_order": "ferromagnetic"}, "notes_on_the_results": {"notes": ["The mean plasma frequency is 6.05 eV for the majority spin and 0.99 eV for the minority spin, which add in squares. In these sums the two spins have 0.13 and 0.09 states per eV and atom, with root-mean-square velocities of 10.9 and 2.21 × 10⁵ m/s. With one relaxation time, the current's spin polarisation is 95%, in favour of the majority spin."]}, "run_times": {"this_property": ["r²SCAN single point with band energies, 2 runs (8 atoms, 10×10×10 k-mesh, spin-polarised): 22 s (bands at 47 k-points) and 26 s (bands at 95 k-points) on 4 vCPUs (AMD EPYC).", "r²SCAN single point with band energies, 3 runs (8 atoms, 10×10×10 k-mesh, spin-polarised): from 16 s (bands at 220 k-points) to 19 s (bands at 320 k-points) on 16 vCPUs (AMD EPYC), summing to 52 s.", "BoltzTraP2, band interpolation and Boltzmann transport, 3 runs (8 atoms, 16 bands): from 27 s (95 irreducible k-points) to 30 s (220 irreducible k-points) on 4 vCPUs (Intel Xeon), summing to 86 s.", "Together these used 23 vCPU-minutes."]}}